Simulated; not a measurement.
{"formula": "Hf2N2S", "space_group": "Immm", "property": "relaxed structure and formation energy", "method": {"name": "r²SCAN", "program": "dft", "known_error": "On compounds other than oxides and halides in our tests, it missed measured formation enthalpies by 0.06 eV per atom and volumes by 1.6% on average. Its competing phases and elements may have used any of our builds. Put on one zero, their energies agreed within 0.13 meV per atom in nine of ten, but about one magnetic run in fifty ended in another state."}, "notes": ["A learned potential took the relaxation's first steps, and DFT finished it. No distortion of lower symmetry was looked for, except any that an order of spins or orbitals brings, so the crystal may be unstable against one.", "The values with spin–orbit coupling rest on a further run, with no atom moved. All the others leave it out.", "The hull is built from a list of measured and predicted phases of these elements, in the same method. Most of those were relaxed by a learned potential and then loosely by DFT, which in a few left the potential's cell as it was.", "In our tests the cohesive energies of 22 transition metals missed by 0.4 eV per atom on average, and a compound carries its elements' errors in proportion.", "The formation energy is relative to hcp Hf, N₂ molecules and orthorhombic S₈.", "A real form can lie above another if it is made at high pressure or temperature. DFT can also misrank two forms, as r²SCAN puts rutile above anatase, and hcp Co above bcc.", "The gap in r²SCAN is typically 20 to 30% too narrow, by our tests."], "values": {"formation_energy_eV_per_atom": -1.952, "energy_above_hull_meV_per_atom": 44, "cohesive_energy_eV_per_atom": 7.0, "band_gap_eV": 2.48, "gap_is_direct": true, "least_direct_gap_eV": 2.48, "density_g_per_cm3": 8.36, "volume_Å3_per_atom": 16.58, "magnetic_order": "none", "formation_energy_with_spin_orbit_eV_per_atom": -1.948, "band_gap_with_spin_orbit_eV": 2.48, "least_direct_gap_with_spin_orbit_eV": 2.48, "dimensions_of_bonding": 3, "is_polar": false, "nearest_neighbours_Å": {"Hf–N": 2.12, "Hf–S": 2.65}, "neighbours": {"Hf": "4 N (2 at 2.12 and 2 at 2.14 Å) and 2 S at 2.65 Å", "N": "4 Hf (2 at 2.12 and 2 at 2.14 Å)", "S": "4 Hf at 2.65 Å"}, "shortest_distances_of_other_pairs_Å": {"Hf–Hf": 3.22}, "lowest_mixture_of_other_formulas": [{"formula": "Hf3N4", "space_group": "Pnma", "share_of_atoms": 0.7, "formation_energy_eV_per_atom": -1.873, "structure_is_from": "the Materials Project"}, {"formula": "HfS2", "space_group": "P-3m1", "share_of_atoms": 0.3, "formation_energy_eV_per_atom": -1.804, "structure_is_from": "the Materials Project"}], "energy_above_that_mixture_meV_per_atom": -99}, "structure": {"cell": {"a": 3.504, "b": 4.13, "c": 11.454}, "sites": [["Hf", "4i", 0, 0, 0.174], ["N", "4j", 0.5, 0, 0.2786], ["S", "2b", 0, 0.5, 0.5]], "relaxed_in": "r²SCAN", "before_relaxation": {"source": "a calculated one from the Materials Project", "space_group": "Immm", "cell": {"a": 3.483, "b": 4.099, "c": 11.394}, "sites": [["Hf", "4i", 0, 0, 0.1742], ["N", "4j", 0.5, 0, 0.2781], ["S", "2b", 0, 0.5, 0.5]]}}, "notes_on_the_results": {"notes": ["Through its 4 N and 2 S, Hf shares edges with 7 Hf, and corners with 4 Hf (Hf–N/S–Hf 151 to 180°).", "The crystal lies 44 meV per atom above another structure of this formula, one built by analogy with a form of Zr₂N₂S, in space group P6_3/mmc. That structure has a formation energy of −1.996 eV per atom and 14.2 Å³ per atom, and is listed with 10 atoms in its primitive cell. On its own mesh of k-points, that structure's gap is 1.3 eV in r²SCAN.", "The relaxed crystal is itself among the listed phases, one from the Materials Project, and the Materials Project or the COD lists a sample in its space group.", "No moments survive from a start with parallel spins.", "The band gap is direct, at Γ."]}, "run_times": {"relaxation_and_ground_state": ["r²SCAN single point, 3 runs (5 atoms): from 3 s (72 k-points) to 6 s (480 k-points) on 4 vCPUs (Intel Xeon), summing to 13 s.", "r²SCAN relaxation (5 atoms, 144 k-points, 6 steps): 9 s on 4 vCPUs (Intel Xeon).", "r²SCAN single point with band energies, 2 runs (5 atoms, 144 k-points): 4 s (bands at 4 k-points) and 7 s (bands at 136 k-points) on 4 vCPUs.", "r²SCAN+SOC single point with band energies (5 atoms, 72 k-points, bands at 8 k-points): 9 s on 4 vCPUs (Intel Xeon 6975P-C).", "Together these used 2.8 vCPU-minutes."]}}